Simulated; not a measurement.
{"formula": "CaAgBi2", "space_group": "P4/nmm", "property": "Bader charges", "method": {"name": "r²SCAN+rVV10, with Bader's analysis of the density", "program": "our DFT code", "known_error": "In our tests on over 100 crystals, our DFT code's and VASP's mean charges of an element differed by 0.01 e in the median, and by about 0.3 e at most, in perchlorates, where our DFT code's match a calculation with all the electrons."}, "notes": ["Sites are numbered by element in the order of the structure's list, and are given only where an element's atoms differ by 0.05 e or more.", "A Bader charge is not an oxidation state: in a salt it's usually smaller, and in an alloy it also counts how the atoms share the space.", "Our own script averages the atoms' charges, and gives any maximum of the density on a bond between two like atoms of a non-metal or metalloid to those atoms.", "Electrons between the atoms, as in an electride, count as an atom's unless the density has a maximum there.", "The values leave out spin–orbit coupling."], "structure": {"origin_choice": 2, "cell": {"a": 4.603, "c": 10.08}, "sites": [["Ca", "2c", 0.25, 0.25, 0.242], ["Ag", "2a", 0.75, 0.25, 0], ["Bi", "2b", 0.75, 0.25, 0.5], ["Bi", "2c", 0.25, 0.25, 0.8179]], "relaxed_in": "r²SCAN+rVV10", "starting_structure": "a calculated one from the Alexandria database"}, "values": {"mean_charges_e": {"Ca": 1.37, "Ag": -0.33, "Bi": -0.52}, "charges_of_unlike_sites_e": {"Bi1": -0.47, "Bi2": -0.57}, "mean_basin_volumes_Å3": {"Ca": 14.7, "Ag": 22.6, "Bi": 34.7}}, "ground_state": {"method": "r²SCAN+rVV10", "program": "our DFT code", "energy_above_hull_meV_per_atom": 43, "magnetic_order": "none"}, "run_times": {"this_property": ["Our DFT code, r²SCAN+rVV10 single point with Bader charges (8 atoms, 432 k-points): 29 s on 4 vCPUs (AMD EPYC)."]}}